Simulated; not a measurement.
{"formula": "LaNiRh", "space_group": "P-6m2", "property": "relaxed structure and formation energy", "method": {"name": "r²SCAN", "program": "dft", "known_error": "On alloys and other crystals with few anions or none in our tests, it missed measured formation enthalpies by 0.05 eV per atom and volumes by 1.5% on average. Its competing phases and elements may have used any of our builds. Put on one zero, their energies agreed within 0.13 meV per atom in nine of ten, but about one magnetic run in fifty ended in another state."}, "notes": ["A learned potential took the relaxation's first steps, and DFT finished it. No distortion of lower symmetry was looked for, except any that an order of spins or orbitals brings, so the crystal may be unstable against one.", "The hull is built from a list of measured and predicted phases of these elements, in the same method. Most of those were relaxed by a learned potential and then loosely by DFT, which in a few left the potential's cell as it was.", "In our tests the cohesive energies of 22 transition metals missed by 0.4 eV per atom on average, and a compound carries its elements' errors in proportion.", "The states at the Fermi level are averaged over about 0.1 eV.", "The formation energy is relative to double hcp La, ferromagnetic fcc Ni and fcc Rh."], "structure": {"cell": {"a": 4.147, "c": 4.076}, "sites": [["La", "1a", 0, 0, 0], ["Ni", "1d", "1/3", "2/3", 0.5], ["Rh", "1f", "2/3", "1/3", 0.5]], "relaxed_in": "r²SCAN", "before_relaxation": {"source": "a calculated one from the Alexandria database", "space_group": "P-6m2", "cell": {"a": 4.196, "c": 4.046}, "sites": [["La", "1a", 0, 0, 0], ["Ni", "1d", "1/3", "2/3", 0.5], ["Rh", "1f", "2/3", "1/3", 0.5]]}}, "values": {"formation_energy_eV_per_atom": -0.497, "energy_above_hull_meV_per_atom": 68, "cohesive_energy_eV_per_atom": 5.17, "band_gap_eV": 0.0, "states_at_fermi_level_per_eV_per_atom": 0.2, "unenhanced_sommerfeld_coefficient_mJ_per_K2_per_mol_of_atoms": 0.48, "density_g_per_cm3": 8.22, "volume_Å3_per_atom": 20.24, "magnetic_order": "none", "dimensions_of_bonding": 3, "is_polar": false, "nearest_neighbours_Å": {"Ni–Rh": 2.39, "La–Ni": 3.14}, "neighbours": {"La": "6 Ni at 3.14 Å and 6 Rh at 3.14 Å", "Ni": "3 Rh at 2.39 Å and 6 La at 3.14 Å", "Rh": "3 Ni at 2.39 Å and 6 La at 3.14 Å"}, "lowest_mixture_of_other_formulas": [{"formula": "LaNi5", "space_group": "P6/mmm", "share_of_atoms": 0.333, "formation_energy_eV_per_atom": -0.235, "structure_is_from": "the Materials Project"}, {"formula": "LaRh", "space_group": "P6_3/mmc", "share_of_atoms": 0.333, "formation_energy_eV_per_atom": -0.812, "structure_is_from": "Alexandria"}, {"formula": "La2NiRh3", "space_group": "R-3m", "share_of_atoms": 0.333, "formation_energy_eV_per_atom": -0.65, "structure_is_by_analogy": true}], "energy_above_that_mixture_meV_per_atom": 68}, "notes_on_the_results": {"notes": ["Another structure of this formula, one from Alexandria in space group Imma, lies 42 meV per atom below the crystal. That structure has a formation energy of −0.539 eV per atom and 17.4 Å³ per atom, and is listed with 6 atoms in its primitive cell. On its own mesh of k-points, that structure's gap is zero in r²SCAN.", "No lower state came from starting with parallel or opposed spins.", "It has no gap, as the valence and conduction bands overlap, by at least 0.65 eV."]}, "run_times": {"relaxation_and_ground_state": ["The learned potential PET-OMat, first guess at the structure, which DFT may not use (3 atoms): 9 s on 4 vCPUs (Intel Xeon).", "r²SCAN single point, 11 runs: from 6 s (3 atoms, 810 k-points, light settings) to 43 s (6 atoms, 450 k-points, spin-polarised, light settings) on 4 vCPUs (Intel Xeon), summing to 2.8 min.", "r²SCAN relaxation (3 atoms, 9×9×9 k-mesh, 5 steps): 12 s on 4 vCPUs (Intel Xeon).", "r²SCAN relaxation (3 atoms, 16×16×16 k-mesh, 5 steps): 13 s on 16 vCPUs (Intel Xeon).", "r²SCAN single point with band energies, 4 runs (3 atoms, 10×10×10 k-mesh): from 8 s (bands at 31 k-points) to 31 s (bands at 870 k-points) on 4 vCPUs (Intel Xeon), summing to 67 s.", "Together these used 21 vCPU-minutes."]}}